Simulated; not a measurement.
{"formula": "BaLaCuSe3", "space_group": "Cmcm", "property": "infrared spectrum", "method": {"name": "r²SCAN+rVV10, from the harmonic vibrations at Γ and the Born charges, with the response to a field in r²SCAN", "program": "dft", "known_error": "In our tests of r²SCAN on 200 measured infrared and Raman lines of 41 crystals, half of the frequencies were within 1.6% and nine in ten within 7%, soft ones worst, but no intensity was compared with a measurement."}, "notes": ["By symmetry, the optical modes are 5Ag + 4B1g + B2g + 5B3g, seen in Raman spectra alone; 6B1u + 6B2u + 4B3u, seen in infrared spectra alone; and 2Au, seen in neither.", "Only a few kinds of bond are examined in naming a mode's motion, so it may also stretch others.", "The lines are at their harmonic, transverse frequencies. Stability away from Γ wasn't calculated. Intensities are areas, averaged over directions and for a mole of the formula as it's written. A relative one has the largest as 100, and is null where symmetry forbids the line. Brackets give the direction of the field that is absorbed. Only the main shares of the kinetic energy are given.", "The remaining notes are on the crystal's structure and ground state.", "r²SCAN+rVV10 puts Cu's and Ag's filled d levels too high, so such a compound's gap is typically 0.6 to 1.1 eV too narrow, and can close."], "values": {"infrared_active_lines": 16, "strongest_line_cm-1": 141, "its_intensity_km_per_mol": 327, "total_intensity_km_per_mol": 1200, "highest_polar_longitudinal_frequency_cm-1": 222, "lines": [{"frequency_cm-1": 45, "symmetry": "B1u (∥ c)", "relative_intensity": 3, "raman_active": false, "kinetic_energy": "La 33%, Se 33%, Ba 31%"}, {"frequency_cm-1": 55, "symmetry": "B1g", "relative_intensity": null, "raman_active": true, "kinetic_energy": "Cu 42%, Ba 33%, Se 25%"}, {"frequency_cm-1": 55, "symmetry": "B3g", "relative_intensity": null, "raman_active": true, "kinetic_energy": "Ba 68%, Se 26%"}, {"frequency_cm-1": 58, "symmetry": "Au", "relative_intensity": null, "raman_active": false, "kinetic_energy": "La 63%, Se 37%"}, {"frequency_cm-1": 62, "symmetry": "Ag", "relative_intensity": null, "raman_active": true, "kinetic_energy": "Se 34%, Ba 34%, Cu 32%"}, {"frequency_cm-1": 68, "symmetry": "B3u (∥ a)", "relative_intensity": 0, "raman_active": false, "kinetic_energy": "Cu 72%, La 16%"}, {"frequency_cm-1": 77, "symmetry": "B1g", "relative_intensity": null, "raman_active": true, "kinetic_energy": "Cu 48%, Ba 48%"}, {"frequency_cm-1": 83, "symmetry": "B2u (∥ b)", "relative_intensity": 13, "raman_active": false, "kinetic_energy": "Cu 40%, Se 34%"}, {"frequency_cm-1": 85, "symmetry": "B1u (∥ c)", "relative_intensity": 23, "raman_active": false, "kinetic_energy": "Se 33%, Cu 25%, La 24%"}, {"frequency_cm-1": 86, "symmetry": "B3u (∥ a)", "relative_intensity": 0, "raman_active": false, "kinetic_energy": "Ba 62%, La 27%"}, {"frequency_cm-1": 88, "symmetry": "B3g", "relative_intensity": null, "raman_active": true, "kinetic_energy": "Cu 47%, Se 31%, Ba 21%"}, {"frequency_cm-1": 93, "symmetry": "B1u (∥ c)", "relative_intensity": 0, "raman_active": false, "kinetic_energy": "La 36%, Se 33%, Ba 27%"}, {"frequency_cm-1": 94, "symmetry": "Ag", "relative_intensity": null, "raman_active": true, "kinetic_energy": "Ba 59%, Cu 22%, Se 19%"}, {"frequency_cm-1": 106, "symmetry": "B2u (∥ b)", "relative_intensity": 24, "raman_active": false, "kinetic_energy": "Ba 58%, Se 21%, La 19%"}, {"frequency_cm-1": 122, "symmetry": "B2u (∥ b)", "relative_intensity": 1, "raman_active": false, "kinetic_energy": "La 50%, Se 31%, Cu 19%"}, {"frequency_cm-1": 125, "symmetry": "B1g", "relative_intensity": null, "raman_active": true, "kinetic_energy": "Se 77%", "motion": "stretches Cu–Se"}, {"frequency_cm-1": 127, "symmetry": "B3u (∥ a)", "relative_intensity": 34, "raman_active": false, "kinetic_energy": "Se 80%", "motion": "stretches Cu–Se"}, {"frequency_cm-1": 131, "symmetry": "B2g", "relative_intensity": null, "raman_active": true, "kinetic_energy": "Se 100%"}, {"frequency_cm-1": 136, "symmetry": "B1g", "relative_intensity": null, "raman_active": true, "kinetic_energy": "Se 95%"}, {"frequency_cm-1": 136, "symmetry": "Au", "relative_intensity": null, "raman_active": false, "kinetic_energy": "Se 63%, La 37%"}, {"frequency_cm-1": 141, "symmetry": "B3u (∥ a)", "relative_intensity": 100, "raman_active": false, "kinetic_energy": "Se 64%, La 32%"}, {"frequency_cm-1": 146, "symmetry": "B3g", "relative_intensity": null, "raman_active": true, "kinetic_energy": "Se 89%"}, {"frequency_cm-1": 146, "symmetry": "Ag", "relative_intensity": null, "raman_active": true, "kinetic_energy": "Se 74%, Cu 21%", "motion": "stretches Cu–Se"}, {"frequency_cm-1": 148, "symmetry": "B1u (∥ c)", "relative_intensity": 54, "raman_active": false, "kinetic_energy": "Se 47%, La 32%, Cu 20%"}, {"frequency_cm-1": 154, "symmetry": "B2u (∥ b)", "relative_intensity": 16, "raman_active": false, "kinetic_energy": "Se 83%"}, {"frequency_cm-1": 157, "symmetry": "Ag", "relative_intensity": null, "raman_active": true, "kinetic_energy": "Se 88%"}, {"frequency_cm-1": 170, "symmetry": "Ag", "relative_intensity": null, "raman_active": true, "kinetic_energy": "Se 85%, Cu 15%", "motion": "stretches Cu–Se"}, {"frequency_cm-1": 172, "symmetry": "B1u (∥ c)", "relative_intensity": 0, "raman_active": false, "kinetic_energy": "Se 43%, Cu 37%, La 20%", "motion": "stretches Cu–Se"}, {"frequency_cm-1": 172, "symmetry": "B2u (∥ b)", "relative_intensity": 34, "raman_active": false, "kinetic_energy": "Se 44%, La 31%, Cu 23%", "motion": "stretches Cu–Se"}, {"frequency_cm-1": 174, "symmetry": "B3g", "relative_intensity": null, "raman_active": true, "kinetic_energy": "Se 56%, Cu 43%", "motion": "stretches Cu–Se"}, {"frequency_cm-1": 186, "symmetry": "B2u (∥ b)", "relative_intensity": 4, "raman_active": false, "kinetic_energy": "La 48%, Se 46%"}, {"frequency_cm-1": 187, "symmetry": "B1u (∥ c)", "relative_intensity": 60, "raman_active": false, "kinetic_energy": "Se 69%, La 30%"}, {"frequency_cm-1": 191, "symmetry": "B3g", "relative_intensity": null, "raman_active": true, "kinetic_energy": "Se 97%"}]}, "structure": {"cell": {"a": 4.277, "b": 13.887, "c": 11.127}, "sites": [["Ba", "4c", 0, 0.2545, 0.25], ["La", "4a", 0, 0, 0], ["Cu", "4c", 0, 0.5333, 0.25], ["Se", "4c", 0, 0.9312, 0.25], ["Se", "8f", 0, 0.3606, 0.5731]], "relaxed_in": "r²SCAN+rVV10", "starting_structure": "a calculated one from the Open Quantum Materials Database"}, "ground_state": {"method": "r²SCAN+rVV10", "program": "dft", "energy_above_hull_meV_per_atom": 0, "magnetic_order": "none"}, "notes_on_the_results": {"notes": ["The Born charges, as means over directions and each element's atoms, are 2.88 for Ba, 3.86 for La, 0.49 for Cu and −2.41 for Se. A line's dipole needn't follow from the mean Born charges, since their principal values run from 2.38 to 4.87 for La and from −3.15 to −1.81 for Se."]}, "run_times": {"this_property": ["r²SCAN+rVV10 finite-difference Γ-point phonons with their ground state (12 atoms, 81 k-points): 2.9 min on 16 vCPUs (Intel Xeon).", "r²SCAN DFPT permittivity and Born charges with their ground state (12 atoms, 81 k-points, further k-points of its own for the field's response): 43 s on 16 vCPUs (AMD EPYC).", "Together these used 58 vCPU-minutes."]}}